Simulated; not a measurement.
{"formula": "Sr8AgSn2", "space_group": "C2/m", "property": "plasma frequency and Fermi velocity", "method": {"name": "r²SCAN", "program": "The DFT code and BoltzTraP2 26.3.1", "known_error": "In our tests on 28 metals, its plasma frequencies missed the measured ones by 13% in the median and were mostly too high, most of all in the magnets Fe and FeSn, at 1.7 and 2.6 times the measured."}, "notes": ["BoltzTraP2 interpolated the bands from 403 irreducible k-points. The sums over the Fermi surface are at 300 K, without spin–orbit coupling. The plasma frequency is Drude's, unscreened. All electrons are taken to have one mean free path λ, which isn't calculated. Correlations that make electrons heavier are left out.", "These are the figures of the magnetic order that is given, and can change much with that order."], "caution": "The crystal's structure or ground state is in some doubt; see the notes after the results.", "structure": {"cell": {"a": 21.086, "b": 5.535, "c": 7.849, "beta": 104.15}, "sites": [["Sr", "4i", 0.0932, 0, 0.4432], ["Sr", "4i", 0.1598, 0, 0.9629], ["Sr", "4i", 0.2884, 0, 0.6891], ["Sr", "4i", 0.4671, 0, 0.206], ["Ag", "2a", 0, 0, 0], ["Sn", "4i", 0.3092, 0, 0.2772]], "relaxed_in": "r²SCAN", "starting_structure": "a calculated one from the Alexandria database"}, "values": {"plasma_frequency_eV": 1.29, "rms_fermi_velocity_1e5_m_per_s": 2.71, "resistivity_times_mean_free_path_1e-16_ohm_m2": 88.6, "lowest_plasma_frequency_eV": 0.91, "highest_plasma_frequency_eV": 1.76, "resistivity_times_mean_free_path_along_best_axis_1e-16_ohm_m2": 52.6, "resistivity_times_mean_free_path_along_worst_axis_1e-16_ohm_m2": 149, "spin_polarisation_of_current_percent": 12}, "ground_state": {"method": "r²SCAN", "program": "dft", "energy_above_hull_meV_per_atom": 64, "magnetic_order": "ferromagnetic", "kind_of_order_is_decided_in_this_method": false}, "notes_on_the_results": {"notes": ["The plasma frequency is 1.76 eV along b, 1.01 at 21° from the normal to the ab plane and 0.91 at 2° from [10−1], with a root mean square of 1.29.", "The resistivity times λ is 52.6 × 10⁻¹⁶ Ω m² along b, 123 at 27° from the normal to the ab plane and 149 at 9° from [10−1], with a harmonic mean of 88.6.", "The mean plasma frequency is 0.96 eV for the majority spin and 0.85 eV for the minority spin, which add in squares. In these sums the two spins have 0.26 and 0.09 states per eV and atom, with root-mean-square velocities of 2.33 and 3.64 × 10⁵ m/s. With one relaxation time, the current's spin polarisation is 12%, in favour of the majority spin.", "The remaining notes are on the crystal's structure and ground state.", "DFT often gives a metal weak moments that the real one lacks, so this one's may not be real.", "In its magnetic order, a distortion shifts atoms by up to 0.07 Å, which is averaged out in the structure that is given."]}, "run_times": {"this_property": ["r²SCAN single point with band energies, 5 runs (11 atoms, 200 k-points, spin-polarised): from 1.9 min (bands at 57 k-points) to 3.5 min (bands at 403 k-points) on 16 vCPUs (Intel Xeon), summing to 13 min.", "BoltzTraP2, band interpolation and Boltzmann transport, 3 runs (11 atoms, 10 bands): from 2 s (57 irreducible k-points) to 3 s (403 irreducible k-points) on 4 vCPUs (AMD EPYC), summing to 7 s.", "Together these used 3.6 vCPU-hours."]}}